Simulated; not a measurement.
{"formula": "Ti2InC", "space_group": "P6_3/mmc", "property": "the elastic constants, and the bulk, shear and Young's moduli", "method": {"name": "small strains, starting from the crystal as relaxed in PBE+D3", "program": "our DFT code", "run_in": "PBE+D3", "as_run": ["Our DFT code strained the relaxed crystal, in PBE+D3."], "in_general": "The cell is strained slightly along each independent direction, its atoms are relaxed, and the elastic constants are read from the stresses, in the ground state's own method and magnetic order. The moduli are Hill's means for a dense polycrystal at 0 K. They say how a perfect crystal gives at first, and nothing of when it yields or breaks. Our DFT code, VASP or ABINIT gives the forces and stresses, and our own scripts fit the constants to them. Outside our DFT code they also relax the atoms, and they correct VASP's stress for its cutoff."}, "notes": ["Our DFT code strained the relaxed crystal, in PBE+D3."], "structure": {"cell": {"a": 3.107, "c": 14.01}, "sites": [["Ti", "4f", "1/3", "2/3", 0.5791], ["In", "2c", "1/3", "2/3", 0.25], ["C", "2a", 0, 0, 0]], "relaxed_in": "PBE+D3", "starting_structure": "a calculated one from the Materials Project"}, "values": {"bulk_modulus_in_GPa": 141, "shear_modulus_in_GPa": 107, "Young's_modulus_in_GPa": 257}, "notes_on_the_results": {"notes": ["Elastic constants in GPa (atoms relaxed under strains of about 2%, x along a and y in the plane of a and b): C₁₁ = 306, C₁₂ = 71.4, C₁₃ = 61.0, C₃₃ = 271, C₄₄ = 96.6.", "A polycrystal, by Hill's mean: bulk modulus 141 GPa, shear modulus 107 GPa, Young's modulus 257 GPa, Poisson's ratio 0.20."]}, "run_times": {"this_calculation": ["Our DFT code, PBE+D3 relaxation in a fixed cell for the elastic constants, 4 runs (8 atoms, 2,420 k-points): from 7 s (3 steps) to 41 s (5 steps) on 16 vCPUs, summing to 98 s."]}}